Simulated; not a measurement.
{"material": "CaSnO₃/KNb₀.₅Sb₀.₅O₃ on KSbO₃(001)", "family": "junctions of perovskite oxides", "design": {"substrate": "KSbO3", "face": "001", "first": "CaSnO3", "second": "KNb0.5Sb0.5O3"}, "junction": "CaSnO₃/KNb₀.₅Sb₀.₅O₃ on KSbO₃(001)", "structure": "perovskite", "substrate": "KSbO₃", "face": "(001)", "method": {"program": "dft", "version": "0.2.0 for most permittivities and relaxations of superlattices", "settings": "PAW at 520 eV. Each layer is relaxed in r²SCAN as a strained bulk crystal. Its band edges are those of a dielectric-dependent hybrid, which is PBE0 with its share of exact exchange set once to the inverse of the layer's electronic permittivity in r²SCAN. r²SCAN adds the shifts from a finer k-mesh and from spin–orbit coupling. The potentials at the atoms of an r²SCAN superlattice line up the two layers, whose middles are held while the interfaces relax, and the barriers are the mean of its two interfaces'."}, "check_against_measurements": {"summary": "The barrier for holes was compared with five measured junctions (Schafranek et al., 2011; Treske et al., 2015; Baniecki et al., 2017; Kim et al., 2019; Hoffmann et al., 2026), which are too few for a verdict. Two of the five are photoemission values that their authors think 0.3 and 0.4 eV too small, and two more junctions were left out since laboratories disagree. Its mean error was 0.58 eV in a value, more than the measured values' mean size of 0.34 eV, and 0.43 eV in a change between two junctions, which beats predicting no change (0.73 eV) only through one of the five. Two barriers calculated as 1.1 eV were measured as 0.16 and 0.30 eV, and one calculated as −0.54 eV as 0.15 eV. HSE06, which hadn't been chosen beforehand, did better on the same five, with 0.37 eV in a value and 0.16 eV in a change. The barrier for electrons did worse than predicting no change, with a mean error of 1.2 eV on six junctions, whose values were derived from valence offsets and gaps, or from tunnelling fits that their authors call underestimates (Kim et al., 2017 and 2019; Cho et al., 2021). Alloys and the gaps are unchecked.", "properties": {"barrier for holes": {"bar": "missed, with too few cases, an error in a change of 0.43 eV, against a bar of 0.35 and 0.73 for predicting no change, and an error in a value of 0.58 eV, against a bar of 0.17", "least_change_taken_as_resolved": "0.75 eV"}}, "failed": {"barrier for electrons": "an error in a change of 0.83 eV, against a bar of 0.13 and 0.27 for predicting no change"}}, "warnings": "An alloy is one small ordered cell, the interfaces are undoped, and the atoms don't vibrate. Whether a layer could be grown, or would relax its strain, separate or take another structure, is untested. Each bulk layer keeps a centre of inversion, so a ferroelectric is calculated unpolarised. The superlattice's free planes can polarise. In five junctions with a titanate, barring their moves in the plane changed the r²SCAN line-up by up to 0.05 eV. Relaxed in the DFT code's r²SCAN, eleven alloys' lattice constants lay from 0.1% below to 0.8% above the interpolated ones, so an alloy's strains can be out by that much. Two B cations in equal amounts are in rock-salt order, whose gap may be far from a random alloy's. The layers share an AO plane at one interface and a BO₂ plane at the other, and the barriers are the mean of the two. Those planes leave no charge even where the cations' valences differ, so any electron gas is left out.", "definitions": "The barrier for electrons is the second layer's conduction edge less the first's, and that for holes is the first's valence edge less the second's. Of the four methods, the last is the result, and the only one that the check against measurements speaks of. The substrate only sets the lattice in the plane. Strain is positive under tension, against a lattice that in an alloy is interpolated linearly between calculated ones.", "barriers_from_the_first_layer_into_the_second_eV": {"r²SCAN": {"electrons": -0.051, "holes": -0.114}, "HSE06": {"electrons": 0.047, "holes": -0.102}, "dielectric-dependent hybrid": {"electrons": -0.022, "holes": -0.294}, "that hybrid with spin–orbit coupling": {"electrons": -0.022, "holes": -0.3}}, "calculated_alignment": "between straddling and staggered, as one barrier is under 0.1 eV", "layers": [{"material": "CaSnO₃", "is_an_ordered_model_of_an_alloy": false, "strains_along_the_cell_vectors_in_the_plane_percent": [0.23, 0.23], "principal_strains_in_the_plane_percent": [0.23, 0.23], "strain_along_the_growth_percent": -0.26, "mean_bonds_A": {"Sn–O": 2.064}, "mean_B_O_B_angles_degrees": {"in the plane": 147.6, "across the plane": 145.5}, "electronic_permittivity_r2scan": 3.94, "share_of_exact_exchange": 0.254, "orbitals_of_the_edges_r2scan": {"valence": {"O 2p": 0.99, "Ca 3p": 0.005}, "conduction": {"O 2s": 0.244, "O 2p": 0.226, "Sn 5s": 0.385, "Ca 3s": 0.007, "Ca 4s": 0.138}}, "gap_eV": {"r²SCAN": 3.26, "HSE06": 4.176, "dielectric-dependent hybrid": 4.938, "that hybrid with spin–orbit coupling": 4.942}, "structure_before_relaxing_A": {"symbols": ["O", "O", "O", "O", "O", "O", "O", "O", "O", "O", "O", "O", "Sn", "Sn", "Sn", "Sn", "Ca", "Ca", "Ca", "Ca"], "cell": [[5.606, 0.0, 0.0], [0.0, 5.606, 0.0], [0.0, 0.0, 7.897991]], "positions": [[1.26135, 1.54165, -0.197467], [4.06435, 1.26135, 0.197467], [1.54165, 4.34465, -0.197467], [4.34465, 4.06435, 0.197467], [0.280275, 0.0, 1.974498], [2.522725, 2.803, 1.974498], [1.26135, 1.54165, 4.146462], [4.06435, 1.26135, 3.751528], [1.54165, 4.34465, 4.146462], [4.34465, 4.06435, 3.751528], [-0.280275, 0.0, 5.923493], [3.083275, 2.803, 5.923493], [0.0, 0.0, 0.0], [2.803, 2.803, 0.0], [0.0, 0.0, 3.948995], [2.803, 2.803, 3.948995], [2.803, 0.0, 1.974498], [0.0, 2.803, 1.974498], [2.803, 0.0, 5.923493], [0.0, 2.803, 5.923493]]}, "structure_after_relaxing_A": {"symbols": ["O", "O", "O", "O", "O", "O", "O", "O", "O", "O", "O", "O", "Sn", "Sn", "Sn", "Sn", "Ca", "Ca", "Ca", "Ca"], "cell": [[5.606, 0.0, 0.0], [0.0, 5.606, 0.0], [0.0, 0.0, 7.888565]], "positions": [[1.12027, 1.673676, 7.465233], [3.92327, 1.129324, 0.423333], [1.68273, 4.476676, 7.465233], [4.48573, 3.932324, 0.423333], [0.575465, 0.209702, 1.972141], [2.227535, 3.012702, 1.972141], [1.12027, 1.673676, 4.367615], [3.92327, 1.129324, 3.52095], [1.68273, 4.476676, 4.367615], [4.48573, 3.932324, 3.52095], [5.030535, -0.209702, 5.916424], [3.378465, 2.593298, 5.916424], [0.0, -0.0, 0.0], [2.803, 2.803, 0.0], [0.0, -0.0, 3.944283], [2.803, 2.803, 3.944283], [2.86584, -0.270459, 1.972141], [-0.06284, 2.532541, 1.972141], [2.74016, 0.270459, 5.916424], [0.06284, 3.073459, 5.916424]]}}, {"material": "KNb₀.₅Sb₀.₅O₃", "is_an_ordered_model_of_an_alloy": true, "strains_along_the_cell_vectors_in_the_plane_percent": [-0.41, -0.41], "principal_strains_in_the_plane_percent": [-0.41, -0.41], "strain_along_the_growth_percent": 0.08, "mean_bonds_A": {"Nb–O": 1.986, "Sb–O": 1.985}, "mean_B_O_B_angles_degrees": {"in the plane": 180.0, "across the plane": 180.0}, "electronic_permittivity_r2scan": 4.46, "share_of_exact_exchange": 0.224, "orbitals_of_the_edges_r2scan": {"valence": {"O 2p": 1.0}, "conduction": {"O 2s": 0.212, "O 2p": 0.124, "Nb 4d": 0.322, "Sb 5s": 0.334}}, "gap_eV": {"r²SCAN": 3.095, "HSE06": 4.121, "dielectric-dependent hybrid": 4.622, "that hybrid with spin–orbit coupling": 4.62}, "structure_before_relaxing_A": {"symbols": ["O", "O", "O", "O", "O", "O", "O", "O", "O", "O", "O", "O", "Nb", "Sb", "Sb", "Nb", "K", "K", "K", "K"], "cell": [[5.606, 0.0, 0.0], [0.0, 5.606, 0.0], [0.0, 0.0, 7.979579]], "positions": [[1.26135, 1.54165, -0.199505], [4.06435, 1.26135, 0.199505], [1.54165, 4.34465, -0.199505], [4.34465, 4.06435, 0.199505], [0.280279, 0.0, 1.994895], [2.522721, 2.803, 1.994895], [1.26135, 1.54165, 4.189294], [4.06435, 1.26135, 3.790285], [1.54165, 4.34465, 4.189294], [4.34465, 4.06435, 3.790285], [-0.280279, 0.0, 5.984684], [3.083279, 2.803, 5.984684], [0.0, 0.0, 0.0], [2.803, 2.803, 0.0], [0.0, 0.0, 3.989789], [2.803, 2.803, 3.989789], [2.803, 0.0, 1.994895], [0.0, 2.803, 1.994895], [2.803, 0.0, 5.984684], [0.0, 2.803, 5.984684]]}, "structure_after_relaxing_A": {"symbols": ["O", "O", "O", "O", "O", "O", "O", "O", "O", "O", "O", "O", "Nb", "Sb", "Sb", "Nb", "K", "K", "K", "K"], "cell": [[5.606, 0.0, 0.0], [0.0, 5.606, 0.0], [0.000113, 0.0, 7.966188]], "positions": [[1.401943, 1.401841, 7.966144], [4.204167, 1.40182, 3.1e-05], [1.401946, 4.20418, 7.966157], [4.204169, 4.204159, 4.4e-05], [7.1e-05, 7e-06, 1.991705], [2.802985, 2.803007, 1.991389], [1.401223, 1.40118, 3.983125], [4.204887, 1.401159, 3.98305], [1.401226, 4.204841, 3.983138], [4.20489, 4.20482, 3.983063], [5.606041, -7e-06, 5.974483], [2.803128, 2.802993, 5.974799], [-0.0, 0.0, -0.0], [2.803, 2.803, 0.0], [5.6e-05, 0.0, 3.983094], [2.803056, 2.803, 3.983094], [2.803032, -3e-06, 1.991549], [2.5e-05, 2.802997, 1.991545], [2.803081, 3e-06, 5.974639], [8.8e-05, 2.803003, 5.974643]]}}], "superlattice": {"thicknesses_A": {"CaSnO₃": 21.7, "KNb₀.₅Sb₀.₅O₃": 25.9}, "atoms_held": [1, 3, 6, 8, 11, 14, 17, 20, 23, 26, 29, 31, 34, 36, 39, 42, 45, 48, 51, 53, 56, 59, 63, 66, 70, 73, 76, 79, 82, 85, 89, 92, 95, 98, 102, 105, 108, 111, 115, 118], "structure_before_relaxing_A": {"symbols": ["O", "O", "O", "O", "O", "O", "O", "O", "O", "O", "O", "O", "O", "O", "O", "O", "O", "O", "O", "O", "O", "O", "O", "O", "O", "O", "O", "O", "O", "O", "O", "O", "O", "Sn", "Sn", "Sn", "Sn", "Sn", "Sn", "Sn", "Sn", "Sn", "Sn", "Sn", "Ca", "Ca", "Ca", "Ca", "Ca", "Ca", "Ca", "Ca", "Ca", "Ca", "Ca", "O", "O", "O", "O", "O", "O", "O", "O", "O", "O", "O", "O", "O", "O", "O", "O", "O", "O", "O", "O", "O", "O", "O", "O", "O", "O", "O", "O", "O", "O", "O", "O", "O", "O", "O", "O", "O", "O", "O", "Nb", "Nb", "Nb", "Sb", "Sb", "Sb", "Sb", "Sb", "Sb", "Sb", "Nb", "Nb", "Nb", "K", "K", "K", "K", "K", "K", "K", "K", "K", "K", "K", "K", "K"], "cell": [[5.606, 0.0, 0.0], [0.0, 5.606, 0.0], [0.000367, 0.0, 47.583665]], "positions": [[1.120637, 1.673676, 47.160333], [1.12027, 1.673676, 7.465233], [1.12027, 1.673676, 15.353798], [3.92327, 1.129324, 8.311898], [3.92327, 1.129324, 16.200463], [1.683097, 4.476676, 47.160333], [1.68273, 4.476676, 7.465233], [1.68273, 4.476676, 15.353798], [4.48573, 3.932324, 8.311898], [4.48573, 3.932324, 16.200463], [0.575465, 0.209702, 1.972141], [0.575465, 0.209702, 9.860706], [0.575465, 0.209702, 17.749271], [2.227535, 3.012702, 1.972141], [2.227535, 3.012702, 9.860706], [2.227535, 3.012702, 17.749271], [1.12027, 1.673676, 4.367615], [1.12027, 1.673676, 12.25618], [1.12027, 1.673676, 20.144745], [3.92327, 1.129324, 3.52095], [3.92327, 1.129324, 11.409515], [3.92327, 1.129324, 19.29808], [1.68273, 4.476676, 4.367615], [1.68273, 4.476676, 12.25618], [1.68273, 4.476676, 20.144745], [4.48573, 3.932324, 3.52095], [4.48573, 3.932324, 11.409515], [4.48573, 3.932324, 19.29808], [5.030535, 5.396298, 5.916424], [5.030535, 5.396298, 13.804989], [3.378465, 2.593298, 5.916424], [3.378465, 2.593298, 13.804989], [3.378465, 2.593298, 21.693554], [-0.0, -0.0, -0.0], [5.606, -0.0, 7.888565], [5.606, -0.0, 15.77713], [2.803, 2.803, 7.888565], [2.803, 2.803, 15.77713], [5.606, -0.0, 3.944283], [5.606, -0.0, 11.832848], [5.606, -0.0, 19.721413], [2.803, 2.803, 3.944283], [2.803, 2.803, 11.832848], [2.803, 2.803, 19.721413], [2.86584, 5.335541, 1.972141], [2.86584, 5.335541, 9.860706], [2.86584, 5.335541, 17.749271], [5.54316, 2.532541, 1.972141], [5.54316, 2.532541, 9.860706], [5.54316, 2.532541, 17.749271], [2.74016, 0.270459, 5.916424], [2.74016, 0.270459, 13.804989], [0.06284, 3.073459, 5.916424], [0.06284, 3.073459, 13.804989], [0.06284, 3.073459, 21.693554], [1.401858, 1.401841, 23.685057], [1.401971, 1.401841, 31.651245], [1.402084, 1.401841, 39.617433], [4.204195, 1.40182, 23.685132], [4.204308, 1.40182, 31.65132], [4.204421, 1.40182, 39.617508], [4.204167, 1.40182, 3.1e-05], [1.401861, 4.20418, 23.68507], [1.401974, 4.20418, 31.651258], [1.402087, 4.20418, 39.617446], [4.204197, 4.204159, 23.685145], [4.20431, 4.204159, 31.651333], [4.204423, 4.204159, 39.617521], [4.204169, 4.204159, 4.4e-05], [5.606099, 7e-06, 25.676806], [5.606212, 7e-06, 33.642994], [0.000325, 7e-06, 41.609182], [2.803013, 2.803007, 25.67649], [2.803126, 2.803007, 33.642678], [2.803239, 2.803007, 41.608866], [1.401251, 1.40118, 27.668226], [1.401364, 1.40118, 35.634414], [1.401477, 1.40118, 43.600602], [4.204915, 1.401159, 27.668151], [4.205028, 1.401159, 35.634339], [4.205141, 1.401159, 43.600527], [1.401254, 4.204841, 27.668239], [1.401367, 4.204841, 35.634427], [1.40148, 4.204841, 43.600615], [4.204918, 4.20482, 27.668164], [4.205031, 4.20482, 35.634352], [4.205144, 4.20482, 43.60054], [5.605956, 5.605993, 21.693396], [5.606069, 5.605993, 29.659584], [5.606182, 5.605993, 37.625772], [5.606295, 5.605993, 45.59196], [2.803156, 2.802993, 29.6599], [2.803269, 2.802993, 37.626088], [2.803382, 2.802993, 45.592276], [5.606028, -0.0, 23.685101], [5.606141, -0.0, 31.651289], [5.606254, -0.0, 39.617477], [2.803028, 2.803, 23.685101], [2.803141, 2.803, 31.651289], [2.803254, 2.803, 39.617477], [2.803, 2.803, 0.0], [5.606084, -0.0, 27.668195], [5.606197, -0.0, 35.634383], [5.60631, -0.0, 43.600571], [2.803084, 2.803, 27.668195], [2.803197, 2.803, 35.634383], [2.80331, 2.803, 43.600571], [2.80306, 5.605997, 25.67665], [2.803173, 5.605997, 33.642838], [2.803286, 5.605997, 41.609026], [5.606053, 2.802997, 25.676646], [5.606166, 2.802997, 33.642834], [5.606279, 2.802997, 41.609022], [2.802996, 3e-06, 21.693552], [2.803109, 3e-06, 29.65974], [2.803222, 3e-06, 37.625928], [2.803335, 3e-06, 45.592116], [5.606116, 2.803003, 29.659744], [5.606229, 2.803003, 37.625932], [5.606342, 2.803003, 45.59212]]}, "structure_after_relaxing_A": {"symbols": ["O", "O", "O", "O", "O", "O", "O", "O", "O", "O", "O", "O", "O", "O", "O", "O", "O", "O", "O", "O", "O", "O", "O", "O", "O", "O", "O", "O", "O", "O", "O", "O", "O", "Sn", "Sn", "Sn", "Sn", "Sn", "Sn", "Sn", "Sn", "Sn", "Sn", "Sn", "Ca", "Ca", "Ca", "Ca", "Ca", "Ca", "Ca", "Ca", "Ca", "Ca", "Ca", "O", "O", "O", "O", "O", "O", "O", "O", "O", "O", "O", "O", "O", "O", "O", "O", "O", "O", "O", "O", "O", "O", "O", "O", "O", "O", "O", "O", "O", "O", "O", "O", "O", "O", "O", "O", "O", "O", "O", "Nb", "Nb", "Nb", "Sb", "Sb", "Sb", "Sb", "Sb", "Sb", "Sb", "Nb", "Nb", "Nb", "K", "K", "K", "K", "K", "K", "K", "K", "K", "K", "K", "K", "K"], "cell": [[5.606, 0.0, 0.0], [0.0, 5.606, 0.0], [0.000367, 0.0, 47.583665]], "positions": [[1.170799, 1.692922, 47.491747], [1.12027, 1.673676, 7.465233], [1.119929, 1.668447, 15.32906], [3.92327, 1.129324, 8.311898], [3.906867, 1.121413, 16.19291], [1.68923, 4.444724, 47.489982], [1.68273, 4.476676, 7.465233], [1.675715, 4.477339, 15.356672], [4.48573, 3.932324, 8.311898], [4.476306, 3.939699, 16.223789], [0.463638, 0.165547, 1.985682], [0.575465, 0.209702, 9.860706], [0.548123, 0.226246, 17.733178], [2.335104, 2.956213, 1.968738], [2.227535, 3.012702, 9.860706], [2.233432, 2.986281, 17.727232], [1.114688, 1.673929, 4.338939], [1.12027, 1.673676, 12.25618], [1.015954, 1.727712, 20.074563], [3.886892, 1.08966, 3.553418], [3.92327, 1.129324, 11.409515], [3.920113, 1.16276, 19.313336], [1.692655, 4.474204, 4.331619], [1.68273, 4.476676, 12.25618], [1.5392, 4.380873, 20.007039], [4.515619, 3.888226, 3.552441], [4.48573, 3.932324, 11.409515], [4.405344, 3.962015, 19.419009], [5.032202, 5.390019, 5.922252], [5.030535, 5.396298, 13.804989], [3.380079, 2.586615, 5.92673], [3.378465, 2.593298, 13.804989], [3.215512, 2.798119, 21.757282], [0.022858, -0.007679, -0.01677], [5.606, 0.0, 7.888565], [5.595501, 0.01001, 15.770661], [2.803, 2.803, 7.888565], [2.798211, 2.799502, 15.770421], [5.58309, -0.008349, 3.955988], [5.606, 0.0, 11.832848], [5.59538, 0.013005, 19.694339], [2.825291, 2.795382, 3.963713], [2.803, 2.803, 11.832848], [2.730589, 2.774349, 19.714314], [2.804136, 5.37861, 1.942781], [2.86584, 5.335541, 9.860706], [2.838617, 5.32941, 17.749488], [5.57995, 2.55403, 1.940868], [5.54316, 2.532541, 9.860706], [5.52721, 2.570579, 17.804227], [2.73658, 0.263498, 5.909368], [2.74016, 0.270459, 13.804989], [0.066301, 3.066653, 5.910661], [0.06284, 3.073459, 13.804989], [0.003424, 3.059141, 21.658675], [1.363882, 1.47035, 23.535292], [1.401971, 1.401841, 31.651245], [1.401372, 1.40874, 39.604951], [4.205218, 1.394676, 23.810629], [4.204308, 1.40182, 31.65132], [4.203771, 1.40882, 39.619867], [3.97492, 1.260868, 0.362034], [1.403602, 4.184878, 23.536583], [1.401974, 4.20418, 31.651258], [1.401655, 4.210885, 39.604864], [4.252461, 4.17679, 23.816021], [4.20431, 4.204159, 31.651333], [4.203447, 4.21089, 39.619812], [4.356999, 3.996962, 0.363463], [5.703938, 0.00672, 25.69601], [5.606212, 7e-06, 33.642994], [0.025274, 0.011459, 41.602927], [2.733271, 2.800167, 25.67422], [2.803126, 2.803007, 33.642678], [2.77603, 2.816469, 41.599737], [1.4138, 1.403351, 27.704185], [1.401364, 1.40118, 35.634414], [1.399698, 1.425273, 43.621286], [4.213358, 1.404007, 27.649054], [4.205028, 1.401159, 35.634339], [4.203517, 1.427337, 43.534313], [1.412851, 4.204587, 27.702015], [1.401367, 4.204841, 35.634427], [1.402794, 4.223037, 43.623208], [4.212293, 4.205999, 27.647813], [4.205031, 4.20482, 35.634352], [4.19535, 4.224963, 43.53649], [5.388058, 5.513756, 21.785218], [5.59751, 5.606177, 29.660747], [5.606182, 5.605993, 37.625772], [5.466106, 5.616624, 45.552151], [2.821422, 2.803899, 29.662114], [2.803269, 2.802993, 37.626088], [2.931782, 2.806402, 45.600957], [5.58091, 0.035622, 23.691154], [5.606141, 0.0, 31.651289], [5.608621, 0.006586, 39.617105], [2.824388, 2.820266, 23.69047], [2.803141, 2.803, 31.651289], [2.802059, 2.809763, 39.614307], [2.763502, 2.807591, 0.002171], [5.617687, 0.001799, 27.674587], [5.606197, 0.0, 35.634383], [5.600836, 0.021719, 43.595252], [2.803539, 2.803757, 27.67762], [2.803197, 2.803, 35.634383], [2.815506, 2.82522, 43.585618], [2.809941, 5.604212, 25.6965], [2.803173, 5.605997, 33.642838], [2.799596, 5.620548, 41.598846], [5.620209, 2.813175, 25.70475], [5.606166, 2.802997, 33.642834], [5.608941, 2.81638, 41.598981], [2.794461, 0.078796, 21.719505], [2.810013, 0.000472, 29.665667], [2.803222, 3e-06, 37.625928], [2.796189, 0.057797, 45.534783], [5.608355, 2.803846, 29.665399], [5.606229, 2.803003, 37.625932], [5.603226, 2.855551, 45.535504]]}}, "run_times": ["r²SCAN relaxation of a strained layer in the DFT code, 4 runs (20 atoms): 30 to 112 s each on 16 vCPUs (AMD EPYC, Intel Xeon).", "r²SCAN bands and permittivity of a strained layer in the DFT code (20 atoms): 74 s on 16 vCPUs (AMD EPYC).", "r²SCAN, HSE06, dielectric-dependent hybrid and spin–orbit levels of a strained layer in the DFT code, 2 runs (20 atoms): 116 to 118 s each on 16 vCPUs (AMD EPYC, Intel Xeon).", "r²SCAN bands and permittivity of a strained layer in the DFT code (20 atoms): 234 s on 16 vCPUs (AMD EPYC).", "r²SCAN relaxation of the superlattice (120 atoms): 178 s on 16 vCPUs (AMD EPYC)."]}